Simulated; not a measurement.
{"formula": "AcP3O9", "space_group": "C222_1", "property": "electric field gradients and quadrupole couplings", "method": {"name": "r²SCAN", "program": "dft", "known_error": "In our tests on 74 crystals, 83 quadrupole couplings of various elements lay typically 10% from the measured ones, and within 25% four times in five, though small ones can be far off."}, "notes": ["The gradients are for atoms at rest. Vzz is the tensor's principal value of largest size. A coupling is the size of eQVzz/h, for the isotope's tabulated quadrupole moment Q (Stone, IAEA, INDC(NDS)-0833, 2021). A site's number counts its element's sites in the structure's order.", "We haven't compared a gradient at Ac with measurement, so the known error doesn't cover it.", "The values leave out spin–orbit coupling.", "The remaining notes are on the crystal's structure and ground state.", "The gap in r²SCAN is typically 20 to 30% too narrow, by our tests."], "caution": "Some of these results are doubtful; see the notes after them.", "structure": {"cell": {"a": 8.85, "b": 11.516, "c": 7.575}, "sites": [["Ac", "4a", 0.1292, 0, 0], ["P", "4a", 0.7459, 0, 0], ["P", "8c", 0.0041, 0.3278, 0.4475], ["O", "4b", 0, 0.378, 0.25], ["O", "8c", 0.0278, 0.2017, 0.0485], ["O", "8c", 0.1391, 0.3928, 0.9656], ["O", "8c", 0.1432, 0.3721, 0.5331], ["O", "8c", 0.1595, 0.0174, 0.6627]], "relaxed_in": "r²SCAN", "starting_structure": "a calculated one from the Alexandria database"}, "values": {"sites": {"Ac": {"Vzz_1e21_V_per_m2": 22.0, "asymmetry": 0.91}, "P1": {"Vzz_1e21_V_per_m2": -5.04, "asymmetry": 0.99}, "P2": {"Vzz_1e21_V_per_m2": -8.3, "asymmetry": 0.58}, "O1": {"Vzz_1e21_V_per_m2": 13.9, "asymmetry": 0.32, "Vzz_axis": "along c", "isotope": "17O", "quadrupole_coupling_size_MHz": 8.61, "highest_NQR_line_MHz": 2.53}, "O2": {"Vzz_1e21_V_per_m2": 8.64, "asymmetry": 0.21, "Vzz_axis": "towards a neighbouring P", "isotope": "17O", "quadrupole_coupling_size_MHz": 5.35, "highest_NQR_line_MHz": 1.59}, "O3": {"Vzz_1e21_V_per_m2": 14.4, "asymmetry": 0.31, "Vzz_axis": "at 19° to its shortest bond (to P)", "isotope": "17O", "quadrupole_coupling_size_MHz": 8.9, "highest_NQR_line_MHz": 2.62}, "O4": {"Vzz_1e21_V_per_m2": 8.41, "asymmetry": 0.16, "Vzz_axis": "towards a neighbouring P", "isotope": "17O", "quadrupole_coupling_size_MHz": 5.2, "highest_NQR_line_MHz": 1.55}, "O5": {"Vzz_1e21_V_per_m2": 8.66, "asymmetry": 0.19, "Vzz_axis": "towards a neighbouring P", "isotope": "17O", "quadrupole_coupling_size_MHz": 5.36, "highest_NQR_line_MHz": 1.6}}}, "ground_state": {"method": "r²SCAN", "program": "dft", "energy_above_hull_meV_per_atom": 0, "magnetic_order": "none"}, "notes_on_the_results": {"notes": ["By Löwdin's projections, O1's p orbital along the axis of Vzz holds 1.48 electrons, and the two across it 1.82 each on average; O3's p orbital along the axis of Vzz holds 1.47 electrons, and the two across it 1.81 each on average; O5's p orbital along the axis of Vzz holds 1.54 electrons, and the two across it 1.75 each on average. These counts move charge from anions to cations, so they compare only between sites with like neighbours, and to about 0.03 electron. In our tests such counts followed large changes of a gradient, but not always those of about 10%.", "Where the asymmetry is near 1, Vzz's sign and axis say little.", "The remaining notes are on the crystal's structure and ground state.", "Learned potentials relaxed some other structures of this formula and put them higher, and DFT didn't calculate them, so one may still be lower."]}, "run_times": {"this_property": ["r²SCAN single point with electric field gradients (26 atoms, 5×5×5 k-mesh): 23 s on 16 vCPUs (Intel Xeon).", "r²SCAN single point (26 atoms, 5×5×5 k-mesh): 47 s on 16 vCPUs (Intel Xeon).", "Together these used 19 vCPU-minutes."]}}